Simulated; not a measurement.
{"material": "amorphous SiO₂/largely crystalline HfO₂ with an oxide layer of 75% Yb and 25% Ba", "family": "dipole layers between amorphous silica and largely crystalline hafnia", "design": {"dopant": "Ba", "codopant": "Yb", "share": 75}, "added_cations_1e14_per_cm2": {"Ba": 1.81, "Yb": 5.44}, "method": "Learned potentials made this structure. NEP89 quenched the two films, and PET-MAD relaxed them, and then, with every mass set to 25 u, melted the middle of the stack at 5000 K, held it at 3200 K for 4.5 ps, cooled it to 1400 K in 9 ps and then to 100 K, and relaxed it. r²SCAN in VASP at 420 eV (PAW, Γ point, dipole correction) then relaxed it for up to 12 steps, towards 0.12 eV/Å. Atoms tagged 0 stayed where the potentials put them, and those tagged 2 moved as one body. A threshold shift is the vacuum step of a blank, which is the same stack with a layer of HfO₂, less this stack's. The learned potential is poor for open 4f shells, so it melted Lu in place of Yb, and only the DFT relaxation tells the two apart. There Yb is trivalent, with its 4f electrons held in the core, so their levels are left out of the gap. Our DFT code has no PAW file of Eu, Gd or Yb with 4f in the core, so VASP calculated these cells. The undoped ones are our DFT code's.", "check_against_measurements": "This method missed its check: for six elements, differences between mean shifts were 0.32 V off, where 0.25 was allowed and predicting no change gives 0.44. That supports a large change's direction, and not its size. The other quantities are unchecked. No measured shift was compared for Ba. No measured shift was compared for Yb.", "limits": "There is no silicon channel, gate metal or fixed charge, and the layer was put at the interface by hand. The potentials have no explicit long-range electrostatics. PET-MAD's energies favour large dipoles more than r²SCAN's do, so it probably exaggerates differences between layers. The slab's free faces can set its gap. The melt's height is fixed by an assumed volume for each oxide, which the added thickness mostly repeats.", "note": "This is one small glass. Its step scatters from glass to glass by 0.6 to 1.2 V, depending on the layer, so only the mean of many is a prediction. A state's shares are of its weight inside VASP's PAW spheres, and another division would give other shares.", "zero_of_the_shifts": "The blank only adds HfO₂ to HfO₂, which should shift nothing, yet its vacuum step lies 0.26 ± 0.05 V from that of the stack with no layer, for an unknown cause. So the zero of these shifts is unsure by about that much, and those from the blank were mostly more negative than the measured ones.", "threshold_shift_of_all_cells_V": {"mean": -0.688, "standard_error": 0.084, "cells": 128, "mean_from_the_stack_with_no_layer": -0.423}, "r2SCAN": {"vacuum_step_hafnia_less_silica_eV": -1.184, "slab_gap_eV": 3.812, "highest_filled_state_shares": {"O": 0.84, "Si": 0.0, "Hf": 0.05, "Yb": 0.11, "Ba": 0.0}, "lowest_empty_state_shares": {"O": 0.15, "Si": 0.0, "Hf": 0.85, "Yb": 0.0, "Ba": 0.0}, "threshold_shift_V": 0.013, "largest_force_left_eV_per_angstrom": 0.165, "dopants": {"Ba": {"effective_coordination_number": 6.67, "oxygen_bond_angstrom": 2.712, "share_of_its_oxygens_on_Si": 0.07, "share_of_its_oxygens_on_Hf": 0.93}, "Yb": {"effective_coordination_number": 4.84, "oxygen_bond_angstrom": 2.164, "share_of_its_oxygens_on_Si": 0.45, "share_of_its_oxygens_on_Hf": 0.6}}, "Si_O_Si_bridges": 42, "oxygens_on_one_Si": 12, "O_O_bonds": 0}, "structure_from_the_learned_potentials": {"cell_angstrom": [10.5, 10.5, 29.0], "elements": "O O O O O Si Si O O O O O O O Si O O Si O O O Si Si Si Si O O Si O O O Si O Si O O O O O O O Si O O O Si O Si O O Si Si O O Si O Si O O Si Si O O O Si O Si O O Si O Si Hf Hf Hf Hf Hf O O O O Hf O O Hf O Hf Hf Hf O O O O Hf O Hf O O O O O O O O O O O O O O O Hf Hf O Hf O Hf O O O Hf O Hf O O O O Hf O Hf O Hf Hf Hf O O O O O O O O O Hf Yb Yb O Yb O Yb Ba O Yb Yb O O O O O Ba O O O", "tags": "1110111100111110000111101000101100000110110110000100000100101100011000012121212121222121221112221112222122112112122122121111221111112122122122111111111111111111111", "positions_angstrom": [[6.3, 9.805, 19.471], [6.961, 8.038, 11.221], [2.409, 4.894, 9.874], [6.349, 4.383, 5.629], [6.855, 9.097, 8.927], [6.962, 6.934, 15.452], [2.854, 6.228, 10.779], [4.57, 0.836, 14.524], [3.03, 7.819, 5.982], [0.044, 4.913, 8.36], [10.366, 0.43, 9.706], [7.114, 3.137, 12.819], [8.764, 8.424, 18.115], [6.536, 5.319, 11.566], [5.071, 10.152, 13.509], [4.617, 9.996, 6.15], [5.6, 1.878, 5.636], [1.66, 4.864, 8.416], [2.139, 3.711, 7.384], [2.137, 7.491, 10.108], [7.522, 10.346, 16.122], [6.07, 3.721, 11.767], [2.458, 8.802, 9.274], [7.954, 4.515, 5.894], [6.115, 6.645, 10.759], [3.749, 8.804, 8.33], [10.024, 2.492, 7.315], [2.183, 3.877, 5.763], [5.979, 3.044, 10.222], [4.959, 3.397, 7.709], [4.518, 8.761, 14.157], [7.839, 9.728, 14.572], [3.728, 3.622, 5.333], [8.817, 10.15, 6.03], [9.662, 0.844, 5.298], [1.021, 2.878, 5.168], [1.15, 9.013, 8.328], [4.587, 3.734, 12.552], [6.47, 6.476, 9.19], [2.187, 6.271, 7.821], [2.381, 6.102, 12.273], [3.428, 0.669, 11.026], [5.723, 0.973, 8.108], [9.273, 8.631, 9.845], [2.584, 9.969, 10.366], [6.803, 7.678, 8.18], [1.872, 5.429, 5.354], [10.202, 9.527, 8.812], [5.679, 7.827, 7.011], [4.615, 0.039, 11.98], [5.149, 3.364, 6.081], [10.038, 2.383, 5.687], [9.385, 9.998, 7.531], [8.171, 4.303, 7.509], [5.798, 0.552, 6.526], [3.925, 1.655, 9.832], [9.48, 3.697, 8.257], [8.848, 3.365, 5.147], [9.666, 1.875, 11.8], [4.233, 8.568, 6.816], [7.756, 9.176, 10.268], [8.99, 2.808, 9.541], [7.244, 10.468, 6.146], [8.555, 5.945, 5.377], [9.135, 7.288, 6.096], [4.478, 6.647, 10.888], [5.183, 2.301, 8.972], [8.223, 7.359, 7.455], [0.26, 7.228, 6.274], [1.817, 6.752, 6.309], [8.934, 8.699, 5.295], [9.181, 1.393, 10.362], [1.016, 1.318, 23.416], [5.103, 4.944, 19.737], [3.61, 3.068, 22.332], [10.174, 8.556, 19.732], [8.859, 6.568, 22.308], [4.432, 2.985, 20.074], [2.494, 4.817, 22.036], [3.835, 6.545, 20.249], [7.739, 4.819, 22.024], [5.192, 1.113, 19.712], [4.981, 3.072, 23.805], [7.423, 10.062, 23.842], [6.275, 1.316, 23.428], [4.115, 1.024, 18.03], [3.611, 6.57, 22.329], [0.588, 3.712, 15.214], [8.857, 10.068, 22.307], [2.168, 3.066, 23.853], [1.397, 3.885, 17.055], [9.865, 4.773, 14.213], [4.044, 8.454, 18.09], [6.276, 4.818, 23.425], [10.226, 3.068, 23.783], [1.02, 4.816, 23.418], [3.599, 6.278, 15.62], [6.686, 10.24, 13.562], [2.386, 1.333, 12.086], [5.02, 1.324, 21.846], [5.021, 8.318, 21.845], [7.424, 6.568, 23.839], [2.166, 6.568, 23.845], [3.81, 10.046, 20.188], [7.74, 8.317, 22.021], [10.268, 1.321, 21.827], [6.628, 4.584, 18.407], [1.611, 2.918, 19.714], [10.268, 8.322, 21.828], [1.075, 1.825, 14.438], [5.882, 7.515, 16.522], [6.277, 8.316, 23.423], [8.049, 6.317, 18.409], [7.424, 3.069, 23.841], [1.02, 8.319, 23.416], [1.55, 1.097, 17.923], [3.609, 10.071, 22.328], [4.98, 10.071, 23.8], [9.217, 6.756, 20.109], [2.165, 10.069, 23.849], [3.941, 8.135, 16.022], [9.035, 2.808, 20.05], [7.892, 10.262, 18.323], [1.221, 8.095, 18.603], [10.227, 6.569, 23.783], [4.98, 6.57, 23.805], [0.994, 10.183, 19.955], [5.043, 8.208, 19.765], [9.269, 4.8, 18.247], [2.744, 2.802, 17.978], [4.027, 2.978, 16.172], [8.299, 3.101, 17.851], [8.857, 3.069, 22.308], [0.137, 1.557, 19.717], [2.492, 1.32, 22.033], [10.268, 4.816, 21.83], [9.295, 10.154, 13.978], [2.495, 8.322, 22.035], [5.018, 4.823, 21.845], [6.716, 1.585, 18.369], [10.224, 10.074, 23.782], [7.739, 1.318, 22.03], [8.911, 10.137, 20.146], [2.44, 9.783, 18.471], [7.948, 4.082, 14.523], [3.798, 5.554, 13.589], [6.73, 3.243, 16.196], [5.14, 4.794, 16.53], [6.373, 6.747, 19.579], [5.563, 1.501, 16.347], [0.111, 0.004, 16.142], [2.41, 9.384, 16.41], [0.366, 0.72, 12.812], [3.243, 2.393, 13.791], [2.377, 4.188, 14.282], [6.211, 5.718, 14.605], [9.32, 1.186, 18.075], [3.825, 4.715, 18.249], [8.004, 6.092, 16.357], [1.076, 5.391, 19.418], [7.72, 8.101, 14.638], [9.286, 2.953, 16.065], [7.935, 0.277, 10.584]]}, "structure_after_r2SCAN": {"cell_angstrom": [10.5, 10.5, 29.0], "elements": "O O O O O Si Si O O O O O O O Si O O Si O O O Si Si Si Si O O Si O O O Si O Si O O O O O O O Si O O O Si O Si O O Si Si O O Si O Si O O Si Si O O O Si O Si O O Si O Si Hf Hf Hf Hf Hf O O O O Hf O O Hf O Hf Hf Hf O O O O Hf O Hf O O O O O O O O O O O O O O O Hf Hf O Hf O Hf O O O Hf O Hf O O O O Hf O Hf O Hf Hf Hf O O O O O O O O O Hf Yb Yb O Yb O Yb Ba O Yb Yb O O O O O Ba O O O", "tags": "1110111100111110000111101000101100000110110110000100000100101100011000012121212121222121221112221112222122112112122122121111221111112122122122111111111111111111111", "positions_angstrom": [[7.091, 9.532, 19.175], [6.977, 8.011, 11.192], [2.4, 4.89, 9.873], [6.349, 4.383, 5.629], [6.873, 9.099, 8.931], [7.786, 6.754, 15.194], [2.838, 6.2, 10.801], [5.167, 0.551, 14.251], [3.03, 7.819, 5.982], [0.044, 4.913, 8.36], [10.42, 0.417, 9.717], [7.478, 3.001, 12.473], [9.59, 8.215, 17.834], [6.652, 5.292, 11.509], [5.597, 9.894, 13.186], [4.617, 9.996, 6.15], [5.6, 1.878, 5.636], [1.66, 4.864, 8.416], [2.139, 3.711, 7.384], [2.185, 7.499, 10.136], [8.106, 10.113, 15.803], [6.322, 3.658, 11.622], [2.461, 8.803, 9.273], [7.954, 4.515, 5.894], [6.148, 6.616, 10.75], [3.749, 8.804, 8.33], [10.024, 2.492, 7.315], [2.183, 3.877, 5.763], [6.129, 3.059, 10.084], [4.959, 3.397, 7.709], [5.049, 8.474, 13.763], [8.428, 9.515, 14.26], [3.728, 3.622, 5.333], [8.817, 10.15, 6.03], [9.662, 0.844, 5.298], [1.021, 2.878, 5.168], [1.15, 9.013, 8.328], [4.915, 3.582, 12.486], [6.417, 6.473, 9.165], [2.187, 6.271, 7.821], [2.392, 6.061, 12.302], [3.741, 0.546, 10.946], [5.723, 0.973, 8.108], [9.284, 8.618, 9.834], [2.675, 9.966, 10.368], [6.803, 7.678, 8.18], [1.872, 5.429, 5.354], [10.202, 9.527, 8.812], [5.679, 7.827, 7.011], [5.026, -0.18, 11.684], [5.149, 3.364, 6.081], [10.038, 2.383, 5.687], [9.385, 9.998, 7.531], [8.171, 4.303, 7.509], [5.798, 0.552, 6.526], [4.04, 1.65, 9.81], [9.48, 3.697, 8.257], [8.848, 3.365, 5.147], [9.889, 1.843, 11.811], [4.233, 8.568, 6.816], [7.781, 9.183, 10.274], [9.054, 2.808, 9.568], [7.244, 10.468, 6.146], [8.555, 5.945, 5.377], [9.135, 7.288, 6.096], [4.506, 6.515, 10.973], [5.248, 2.316, 8.932], [8.223, 7.359, 7.455], [0.26, 7.228, 6.274], [1.817, 6.752, 6.309], [8.934, 8.699, 5.295], [9.257, 1.403, 10.411], [1.895, 1.032, 23.084], [5.893, 4.649, 19.396], [4.49, 2.782, 21.999], [10.998, 8.296, 19.404], [9.738, 6.282, 21.976], [5.249, 2.71, 19.808], [3.373, 4.53, 21.703], [4.673, 6.255, 19.925], [8.618, 4.533, 21.691], [5.97, 0.834, 19.404], [5.86, 2.786, 23.472], [8.303, 9.776, 23.509], [7.155, 1.03, 23.095], [4.853, 0.742, 17.752], [4.491, 6.284, 21.996], [1.09, 3.476, 15.044], [9.736, 9.782, 21.975], [3.047, 2.779, 23.52], [2.053, 3.588, 16.838], [10.41, 4.484, 13.932], [4.81, 8.167, 17.783], [7.155, 4.532, 23.092], [11.105, 2.781, 23.451], [1.899, 4.529, 23.086], [4.37, 6.035, 15.348], [7.23, 9.958, 13.245], [2.868, 1.216, 12.111], [5.9, 1.038, 21.513], [5.9, 8.032, 21.512], [8.304, 6.282, 23.506], [3.046, 6.282, 23.512], [4.624, 9.752, 19.875], [8.619, 8.031, 21.688], [11.147, 1.035, 21.494], [7.426, 4.296, 18.076], [2.389, 2.579, 19.415], [11.148, 8.036, 21.496], [1.565, 1.609, 14.313], [6.662, 7.499, 16.106], [7.156, 8.029, 23.09], [8.875, 6.036, 18.153], [8.303, 2.783, 23.508], [1.899, 8.033, 23.083], [2.265, 0.787, 17.57], [4.488, 9.785, 21.995], [5.859, 9.785, 23.467], [10.068, 6.493, 19.799], [3.044, 9.782, 23.516], [4.723, 7.894, 15.719], [9.836, 2.504, 19.72], [8.668, 9.996, 18.041], [2.005, 7.849, 18.229], [11.106, 6.283, 23.45], [5.859, 6.283, 23.472], [1.826, 9.898, 19.643], [5.842, 7.93, 19.437], [10.044, 4.498, 17.957], [3.425, 2.484, 17.65], [4.644, 2.636, 15.864], [9.021, 2.824, 17.622], [9.736, 2.782, 21.976], [0.911, 1.229, 19.368], [3.372, 1.034, 21.701], [11.147, 4.53, 21.498], [9.867, 10.027, 13.703], [3.374, 8.035, 21.702], [5.898, 4.536, 21.513], [7.468, 1.312, 18.08], [11.103, 9.788, 23.449], [8.619, 1.031, 21.697], [9.755, 9.898, 19.83], [3.244, 9.526, 18.16], [8.527, 3.728, 14.16], [4.044, 5.428, 13.316], [7.306, 2.921, 15.829], [5.799, 4.445, 16.153], [7.157, 6.479, 19.203], [6.258, 1.155, 16.05], [0.851, -0.539, 15.833], [3.235, 9.182, 16.1], [0.805, 0.679, 12.566], [3.749, 2.189, 13.816], [2.839, 4.017, 14.155], [7.097, 5.437, 14.492], [10.081, 0.885, 17.725], [4.599, 4.363, 17.939], [8.879, 6.11, 16.182], [1.886, 5.094, 19.103], [8.475, 7.886, 14.259], [9.827, 2.713, 15.814], [8.002, 0.288, 10.578]]}, "run_times": ["melt and quench of 2 cells with the learned potential PET-MAD, 64 runs (163 atoms): 3,443 to 9,035 s each on 4 vCPUs (AMD EPYC, Intel Xeon).", "r²SCAN relaxation in VASP, 128 runs (163 atoms): 1,469 to 5,126 s each on 16 vCPUs (AMD EPYC, Intel Xeon).", "HSE06 single point in VASP, 4 runs (163 atoms): 1,320 to 2,649 s each on 16 vCPUs (AMD EPYC, Intel Xeon)."]}